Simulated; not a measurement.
{"formula": "AsPS3", "space_group": "Ima2", "property": "piezoelectric response", "method": {"name": "r²SCAN+rVV10, from the Berry phases and stresses of strained cells, the Born charges and the vibrations at Γ, at 0 K, with the response to a field in r²SCAN", "program": "dft", "known_error": "In our tests of r²SCAN on three crystals like wurtzite, d₃₃ was 2 to 20% from the measured one, and a soft crystal's coefficients, or those whose electrons' and atoms' parts largely cancel, can be much further off."}, "notes": ["The coefficients are the independent ones of one domain, in Voigt's notation, with x along a and y in the plane of a and b. e is for a held strain, and d for a free crystal. Both change sign in the inverted crystal.", "The remaining notes are on the crystal's structure and ground state.", "The gap in r²SCAN+rVV10 is typically 20 to 30% too narrow, by our tests."], "values": {"largest_longitudinal_e_C_per_m2": null, "largest_longitudinal_d_pC_per_N": null, "largest_shear_d_pC_per_N": null, "size_of_hydrostatic_d_pC_per_N": null, "largest_longitudinal_g_mV_m_per_N": null, "largest_thickness_coupling_k2_percent": null, "largest_shear_thickness_coupling_k2_percent": null, "largest_clamped_film_e31f_C_per_m2": null, "largest_harvesting_figure_GPa": null, "e_C_per_m2": null, "d_pC_per_N": null}, "structure": {"cell": {"a": 6.319, "b": 7.033, "c": 12.229}, "sites": [["As", "4b", 0.25, 0.1797, 0], ["P", "4b", 0.25, 0.6672, 0.4755], ["S", "4b", 0.25, 0.7817, 0.6202], ["S", "8c", -0.0005, 0.7413, 0.3709]], "relaxed_in": "r²SCAN+rVV10", "starting_structure": "a calculated one from the Alexandria database"}, "ground_state": {"method": "r²SCAN+rVV10", "program": "dft", "energy_above_hull_meV_per_atom": 103, "magnetic_order": "none"}, "notes_on_the_results": {"notes": ["No reliable coefficients were found. With the atoms free, the lowest eigenvalue of the elastic constants, which counts a shear's constant twice, is −6.0 GPa, and still −2.6 GPa with the vibrations and strains stiffened by their likely error, so in this method the structure is mechanically unstable. The lowest eigenvalue belongs to the strain ε₆, with x along a and y in the plane of a and b. What the strained cells gave in r²SCAN+rVV10 follows. Those numbers are for a cell that is held in this shape, and don't count as results. Elastic constants, with the atoms free and no field: C₁₁ = 130, C₁₂ = −2.8, C₁₃ = 1.3, C₂₂ = 24.8, C₂₃ = −2.8, C₃₃ = 17.6, C₄₄ = −2.4, C₅₅ = 3.7 and C₆₆ = −3.0 GPa. Piezoelectric stress coefficients, with x along a and y in the plane of a and b: e₁₅ = −0.10, e₂₄ = 0.06, e₃₁ = 0.04, e₃₂ = 0.00 and e₃₃ = 0.21 C/m²."]}, "run_times": {"this_property": ["r²SCAN+rVV10 finite-difference Γ-point phonons with their ground state (10 atoms, 72 k-points): 57 s on 16 vCPUs (AMD EPYC).", "r²SCAN DFPT permittivity and Born charges with their ground state (10 atoms, 72 k-points, further k-points of its own for the field's response): 27 s on 16 vCPUs (Intel Xeon).", "r²SCAN+rVV10 single point with Berry-phase polarisation, 7 runs (10 atoms, 4×4×4 k-mesh): 11 to 29 s each on 4 vCPUs, summing to 2.1 min.", "Together these used 31 vCPU-minutes."]}}